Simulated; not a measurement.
{"formula": "Fe2WAl", "space_group": "P4/mmm", "property": "magnetic ordering temperature, exchange couplings and magnons", "method": {"name": "r²SCAN linear response, with a classical Monte Carlo", "program": "The DFT code and UppASD 6.0.2"}, "notes": ["The spins are turned slightly, with all the electrons free to relax, and the energy is mapped on E = −Σ J e·e over pairs of unit vectors, so a positive J favours parallel spins.", "The Curie–Weiss temperature is much rougher than an ordering temperature, and can have the wrong sign where couplings compete.", "A coupling's neighbours are the number of such pairs that an atom of its first site has, on average.", "The values leave out spin–orbit coupling.", "The remaining notes are on the crystal's structure and ground state.", "r²SCAN puts the magnetic metals Cr, Fe and Co too low in energy beside many of their compounds, so one that has been made can seem unstable, most of all where that element is among its competing phases.", "r²SCAN can give a metal moments that are too large, or that the real one lacks, and can choose the wrong order."], "caution": "Some of these results are doubtful; see the notes after them.", "structure": {"cell": {"a": 2.937, "c": 6.037}, "sites": [["Fe", "2g", 0, 0, 0.2547], ["W", "1c", 0.5, 0.5, 0], ["Al", "1d", 0.5, 0.5, 0.5]], "relaxed_in": "r²SCAN", "starting_structure": "a calculated one from the Open Quantum Materials Database"}, "values": {"neel_temperature_K": 535, "mean_field_temperature_K": 926, "curie_weiss_temperature_K": -888, "model_keeps_the_order": true, "magnon_bandwidth_meV": 399, "fastest_magnon_speed_km_per_s": 82, "mean_spins_with_what_they_induce_μB": {"Fe": 1.77}, "chief_couplings": [{"pair": "Fe–Fe", "distance_Å": 2.94, "neighbours": 4, "spins": "opposed", "J_meV": -49.5}, {"pair": "Fe–Fe", "distance_Å": 2.96, "neighbours": 1, "spins": "parallel", "J_meV": 66.1}, {"pair": "Fe–Fe", "distance_Å": 3.08, "neighbours": 1, "spins": "opposed", "J_meV": 26.5}, {"pair": "Fe–Fe", "distance_Å": 4.15, "neighbours": 4, "spins": "parallel", "J_meV": -18.1}, {"pair": "Fe–Fe", "distance_Å": 4.17, "neighbours": 4, "spins": "opposed", "J_meV": -4.0}, {"pair": "Fe–Fe", "distance_Å": 5.17, "neighbours": 4, "spins": "opposed", "J_meV": -9.5}, {"pair": "Fe–Fe", "distance_Å": 5.87, "neighbours": 4, "spins": "parallel", "J_meV": 8.2}, {"pair": "Fe–Fe", "distance_Å": 6.57, "neighbours": 4, "spins": "parallel", "J_meV": -4.3}, {"pair": "Fe–Fe", "distance_Å": 6.57, "neighbours": 8, "spins": "opposed", "J_meV": -1.9}]}, "ground_state": {"method": "r²SCAN", "program": "dft", "energy_above_hull_meV_per_atom": 134, "magnetic_order": "antiferromagnetic"}, "notes_on_the_results": {"notes": ["In this calculation it is a metal.", "All of one atom's couplings add up to: Fe +239 meV. In such a sum each counts as positive where it favours this order. The model fades them out between 12 and 24 Å, and each sum is of the faded ones, though the chief couplings are given whole. In the model, parallel spins lie 235 meV per spin above this order, with the structure held.", "In the model this order is stable against every small turn, so no spiral, canting or other order lies lower.", "Couplings that oppose this order cancel 44% of those that favour it. The Monte Carlo's figure is sensitive to errors in that share.", "The magnons are from linear spin-wave theory without anisotropy. The long waves' speed in the slowest direction couldn't be settled. The higher magnons would be broadened by the electrons' spin flips.", "The response is on a k-mesh of 864 points, with a smearing of 0.1 eV.", "A metal's distant couplings converge slowly. In our test on 142 metals of up to 16 atoms, by the force theorem, a k-mesh 1.5 times as fine, with the couplings faded out by 36 Å, changed the mean-field temperature by a median 1%. It changed those stiffnesses and magnon speeds that we would give as values by a median 3%, and one in ten by over 14%, and it reversed the order's stability against small turns in 9 of the metals.", "The remaining notes are on the crystal's structure and ground state.", "Another structure of this formula, one from the Materials Project in space group Fm-3m, lies 70 meV per atom below the crystal."]}, "run_times": {"this_property": ["r²SCAN single point (8 atoms, 147 k-points, spin-polarised, light settings): 10 s on 4 vCPUs (Intel Xeon).", "r²SCAN single point with exchange couplings (8 atoms, 864 k-points, spin-polarised): 9.1 min on 4 vCPUs (Intel Xeon).", "UppASD, classical Heisenberg Monte Carlo temperature scan with the model's ground state and spin waves (4 spins and 4,404 couplings per cell, supercells of some thousands of spins): 7.7 min on 4 vCPUs (AMD EPYC).", "Together these used 68 vCPU-minutes."]}}